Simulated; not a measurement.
{"formula": "Ni12Sn3Bi", "space_group": "P4/mmm", "property": "relaxed structure and formation energy", "method": {"name": "r²SCAN", "program": "our DFT code", "known_error": "On alloys and other crystals with few anions or none in our tests, it missed measured formation enthalpies by 0.05 eV per atom and volumes by 1.5% on average. Its competing phases and elements may have used any of our builds. Put on one zero, their energies agreed within 0.13 meV per atom in nine of ten, but about one magnetic run in fifty ended in another state."}, "notes": ["The values with spin–orbit coupling rest on a further run, with no atom moved. All the others leave it out. In our tests on six compounds, our DFT code and VASP differed by 0.01 eV per atom on average in the coupling's effect on the formation energy.", "The hull is built from a list of measured and predicted phases of these elements, in the same method. Most of those were relaxed by a learned potential and then loosely by DFT, which in a few left the potential's cell as it was.", "In our tests the cohesive energies of 22 transition metals missed by 0.4 eV per atom on average, and a compound carries its elements' errors in proportion.", "Without spin–orbit coupling, which lowers free atoms of Tl, Pb, Bi and Po, the cohesive energy is too high.", "The states at the Fermi level are averaged over about 0.1 eV.", "A label such as Ni1 counts that element's sites, in the structure's order.", "The formation energy is relative to ferromagnetic fcc Ni, grey Sn and rhombohedral Bi.", "Our list of phases has no other structure of this formula, so none was compared.", "r²SCAN puts grey tin, the reference for Sn, about 0.1 eV per atom too far below white tin, the metal (against the real difference in Mehl et al., arXiv:2010.07168). So a metal's formation energy can be about 0.1 eV too high for each Sn atom, as our fit to measured intermetallics also finds, with a wide scatter. That changes its energy above the hull only where elemental Sn is a competing phase."], "values": {"formation_energy_eV_per_atom": -0.044, "energy_above_hull_meV_per_atom": 57, "cohesive_energy_eV_per_atom": 4.29, "band_gap_eV": 0.0, "states_at_fermi_level_per_eV_per_atom": 0.27, "unenhanced_sommerfeld_coefficient_mJ_per_K2_per_mol_of_atoms": 0.64, "density_g_per_cm3": 10.3, "volume_Å3_per_atom": 12.79, "magnetic_order": "none", "formation_energy_with_spin_orbit_eV_per_atom": -0.031, "band_gap_with_spin_orbit_eV": 0.0, "states_at_fermi_level_with_spin_orbit_per_eV_per_atom": 0.28, "dimensions_of_bonding": 3, "is_polar": false, "nearest_neighbours_Å": {"Ni–Ni": 2.59, "Ni–Sn": 2.6, "Ni–Bi": 2.63}, "neighbours": {"Ni1, Ni3 and Ni4": "8 Ni at 2.59 to 2.63 Å and 4 Sn at 2.60 to 2.63 Å [cuboctahedron]", "Ni2": "4 Bi at 2.63 Å and 8 Ni at 2.68 Å [cuboctahedron]", "Ni5": "8 Ni (2 at 2.59, 4 at 2.63 and 2 at 2.68 Å), 2 Sn at 2.62 Å and 2 Bi at 2.68 Å [cuboctahedron]", "Sn1 and Sn2": "12 Ni at 2.60 to 2.63 Å [cuboctahedron]", "Bi": "12 Ni (4 at 2.63 and 8 at 2.68 Å) [cuboctahedron]"}, "shortest_distances_of_other_pairs_Å": {"Sn–Sn": 3.65, "Bi–Bi": 3.71, "Sn–Bi": 3.77}, "lowest_mixture_of_other_formulas": [{"formula": "Ni3Sn2", "space_group": "Pnma", "share_of_atoms": 0.469, "formation_energy_eV_per_atom": -0.215, "structure_is_from": "the Materials Project"}, {"formula": "Ni", "share_of_atoms": 0.469}, {"formula": "Bi", "share_of_atoms": 0.062}], "energy_above_that_mixture_meV_per_atom": 57}, "structure": {"cell": {"a": 3.713, "c": 14.838}, "sites": [["Ni", "1a", 0, 0, 0], ["Ni", "1b", 0, 0, 0.5], ["Ni", "2g", 0, 0, 0.2482], ["Ni", "4i", 0, 0.5, 0.1235], ["Ni", "4i", 0, 0.5, 0.3699], ["Sn", "1c", 0.5, 0.5, 0], ["Sn", "2h", 0.5, 0.5, 0.2457], ["Bi", "1d", 0.5, 0.5, 0.5]], "relaxed_in": "r²SCAN", "before_relaxation": {"source": "a guess, made by putting other elements into a known structure and scaling its cell", "space_group": "P4/mmm", "cell": {"a": 3.752, "c": 14.947}, "sites": [["Ni", "1a", 0, 0, 0], ["Ni", "1b", 0, 0, 0.5], ["Ni", "2g", 0, 0, 0.2565], ["Ni", "4i", 0, 0.5, 0.1277], ["Ni", "4i", 0, 0.5, 0.3844], ["Sn", "1c", 0.5, 0.5, 0], ["Sn", "2h", 0.5, 0.5, 0.2541], ["Bi", "1d", 0.5, 0.5, 0.5]]}}, "notes_on_the_results": {"notes": ["DFT reaches this structure both by itself and after a learned potential has taken the relaxation's first steps. No distortion of lower symmetry was looked for, except any that an order of spins or orbitals brings, so the crystal may be unstable against one.", "No lower state came from starting with parallel spins."]}, "run_times": {"relaxation_and_ground_state": ["The learned potential PET-OMat, first guess at the structure, which DFT may not use (16 atoms): 11 s on 4 vCPUs (AMD EPYC).", "Our DFT code, r²SCAN single point, 5 runs (16 atoms): from 11 s (50 k-points, spin-polarised) to 52 s (196 k-points, spin-polarised, light settings) on 4 vCPUs, summing to 2.4 min.", "Our DFT code, r²SCAN single point (16 atoms, 972 k-points): 14 s on 16 vCPUs (AMD EPYC).", "Our DFT code, r²SCAN relaxation (16 atoms, 196 k-points, 5 steps): 10 s on 16 vCPUs (Intel Xeon).", "Our DFT code, r²SCAN relaxation (16 atoms, 72 k-points, 5 steps): 11 s on 4 vCPUs (AMD EPYC).", "Our DFT code, r²SCAN single point with band energies (16 atoms, 256 k-points, bands at 123 k-points): 13 s on 16 vCPUs (Intel Xeon).", "Our DFT code, r²SCAN single point with density of states (16 atoms, 98 k-points, 784-point k-mesh for the density of states): 17 s on 16 vCPUs (Intel Xeon).", "Our DFT code, r²SCAN+SOC single point with density of states (16 atoms, 98 k-points, 784-point k-mesh for the density of states): 56 s on 16 vCPUs (Intel Xeon).", "Together these used 40 vCPU-minutes."]}}